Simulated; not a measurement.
{"material": "amorphous SiO₂/largely crystalline HfO₂ with an oxide layer of 75% Sn and 25% Nb", "family": "dipole layers between amorphous silica and largely crystalline hafnia", "design": {"dopant": "Sn", "codopant": "Nb", "share": 25}, "added_cations_1e14_per_cm2": {"Nb": 1.81, "Sn": 5.44}, "method": "Learned potentials made this structure. NEP89 quenched the two films, and PET-MAD relaxed them, and then, with every mass set to 25 u, melted the middle of the stack at 5000 K, held it at 3200 K for 4.5 ps, cooled it to 1400 K in 9 ps and then to 100 K, and relaxed it. r²SCAN at 500 eV (PAW, Γ point, dipole correction) then relaxed it for up to 12 steps, towards 0.12 eV/Å. Atoms tagged 0 stayed where the potentials put them, and those tagged 2 moved as one body. The undoped stacks' and crystalline oxides' values were calculated beforehand in the DFT code, with the same PAW files. A threshold shift is the vacuum step of a blank, which is the same stack with a layer of HfO₂, less this stack's.", "check_against_measurements": "This method missed its check: for six elements, differences between mean shifts were 0.32 V off, where 0.25 was allowed and predicting no change gives 0.44. That supports a large change's direction, and not its size. The other quantities are unchecked. No measured shift was compared for Nb. No measured shift was compared for Sn.", "limits": "There is no silicon channel, gate metal or fixed charge, and the layer was put at the interface by hand. The potentials have no explicit long-range electrostatics. PET-MAD's energies favour large dipoles more than r²SCAN's do, so it probably exaggerates differences between layers. The slab's free faces can set its gap. The melt's height is fixed by an assumed volume for each oxide, which the added thickness mostly repeats.", "note": "This is one small glass. Its step scatters from glass to glass by 0.6 to 1.2 V, depending on the layer, so only the mean of many is a prediction. A state's shares are as the DFT code divides it among the atoms, and another division would give other shares.", "zero_of_the_shifts": "The blank only adds HfO₂ to HfO₂, which should shift nothing, yet its vacuum step lies 0.26 ± 0.05 V from that of the stack with no layer, for an unknown cause. So the zero of these shifts is unsure by about that much, and those from the blank were mostly more negative than the measured ones. This layer's mean shift is negative from the blank and positive from the stack with no layer, so the calculation doesn't show which way it moves a threshold.", "threshold_shift_of_all_cells_V": {"mean": -0.129, "standard_error": 0.076, "cells": 112, "mean_from_the_stack_with_no_layer": 0.129}, "r2SCAN": {"vacuum_step_hafnia_less_silica_eV": -1.629, "slab_gap_eV": 2.457, "highest_filled_state_shares": {"O": 0.95, "Si": 0.0, "Hf": 0.05, "Sn": 0.0, "Nb": 0.0}, "lowest_empty_state_shares": {"O": 0.53, "Si": 0.0, "Hf": 0.04, "Sn": 0.43, "Nb": 0.01}, "threshold_shift_V": 0.745, "largest_force_left_eV_per_angstrom": 0.071, "dopants": {"Nb": {"effective_coordination_number": 5.06, "oxygen_bond_angstrom": 1.947, "share_of_its_oxygens_on_Si": 0.18, "share_of_its_oxygens_on_Hf": 0.73}, "Sn": {"effective_coordination_number": 4.99, "oxygen_bond_angstrom": 2.026, "share_of_its_oxygens_on_Si": 0.22, "share_of_its_oxygens_on_Hf": 0.61}}, "Si_O_Si_bridges": 44, "oxygens_on_one_Si": 8, "O_O_bonds": 0}, "structure_from_the_learned_potentials": {"cell_angstrom": [10.5, 10.5, 29.0], "elements": "O Si O O O O Si O O O Si O O Si O O Si Si Si O O Si O O O Si Si O Si O O O Si O O Si Si O O Si O Si O Si O O O O Si Si O O Si O O Si O O Si O O O O O O O Si O O O Si O O O Hf O O O O O Hf O O Hf O O Hf O O O Hf O O O Hf O O O Hf O Hf O O O O O O O O O O O Hf O O Hf Hf Hf O O Hf O O Hf Hf Hf Hf Hf Hf Hf O O O Hf Hf Hf O O O O O O Hf O O O O O Sn O Sn O Nb Sn O Sn Nb O O Sn O O O O O O Sn O O", "tags": "0100100010110011011101001011001101001001100010000001001000010111011011111122122211121122122121122121112221121222221121222221212221111111211112121111111111111111111111111", "positions_angstrom": [[7.891, 5.193, 6.198], [9.257, 1.745, 10.242], [6.822, 0.282, 7.927], [1.609, 0.13, 7.878], [1.585, 2.086, 10.131], [0.536, 1.276, 5.756], [8.693, 3.921, 6.862], [8.406, 7.182, 7.899], [5.044, 5.844, 9.749], [0.491, 7.145, 7.791], [8.889, 4.656, 9.978], [7.747, 1.866, 9.723], [2.058, 3.404, 5.248], [9.74, 7.282, 8.838], [9.744, 6.055, 9.933], [7.296, 9.175, 9.873], [4.563, 2.6, 8.136], [2.16, 5.794, 11.69], [2.346, 3.061, 13.239], [7.433, 5.049, 10.535], [5.439, 8.671, 7.631], [10.253, 7.463, 12.721], [3.94, 5.146, 5.109], [1.858, 6.798, 5.518], [1.624, 4.365, 12.487], [4.308, 0.776, 5.808], [6.014, 5.592, 11.076], [0.998, 6.908, 11.812], [6.03, 9.64, 8.781], [7.02, 7.79, 5.725], [8.848, 2.999, 14.315], [2.738, 0.034, 10.659], [7.302, 1.797, 8.194], [9.829, 8.729, 9.527], [4.41, 7.724, 5.363], [0.564, 7.515, 6.195], [8.764, 9.304, 10.633], [9.622, 7.086, 5.567], [4.414, 2.258, 5.059], [3.018, 1.636, 10.689], [9.202, 0.341, 11.102], [1.221, 1.483, 8.68], [6.127, 2.892, 8.234], [3.434, 6.524, 5.845], [5.587, 4.386, 12.178], [3.928, 3.719, 7.182], [5.436, 10.142, 5.45], [4.317, 1.161, 7.399], [8.194, 6.815, 6.319], [3.628, 3.622, 5.593], [8.135, 2.38, 6.91], [5.741, 8.38, 14.831], [0.884, 2.815, 6.177], [3.536, 6.479, 7.455], [10.105, 1.382, 8.904], [1.424, 10.497, 6.256], [8.848, 4.271, 8.423], [2.868, 0.084, 5.52], [5.616, 8.594, 6.014], [9.517, 3.318, 10.764], [0.703, 9.109, 5.937], [6.129, 6.908, 11.999], [3.214, 2.205, 12.171], [4.951, 10.086, 9.834], [10.112, 3.799, 6.089], [4.049, 2.352, 9.657], [3.622, 6.463, 9.162], [1.507, 2.741, 7.693], [2.508, 5.614, 10.075], [0.394, 8.351, 13.899], [3.782, 9.294, 10.632], [3.424, 7.999, 9.715], [3.043, 8.842, 19.835], [6.525, 8.83, 19.898], [10.079, 0.78, 22.412], [8.331, 10.163, 22.125], [10.092, 1.211, 20.441], [6.579, 9.841, 23.936], [8.33, 7.44, 21.933], [8.327, 2.19, 21.925], [10.269, 4.428, 17.632], [8.595, 6.072, 18.458], [3.053, 3.52, 20.116], [4.828, 8.694, 23.514], [10.096, 6.488, 20.414], [8.029, 8.745, 17.884], [1.328, 8.696, 23.517], [1.327, 4.917, 22.127], [7.027, 0.801, 16.545], [4.828, 10.164, 22.122], [8.328, 3.441, 23.511], [10.046, 8.147, 16.568], [8.329, 4.915, 22.125], [10.123, 8.787, 19.523], [8.379, 7.632, 19.838], [3.08, 2.148, 23.881], [3.083, 7.4, 23.89], [7.917, 3.533, 17.799], [6.578, 6.029, 22.416], [3.01, 1.003, 20.146], [1.273, 7.485, 19.696], [4.864, 4.014, 18.328], [4.826, 4.916, 22.126], [6.575, 7.401, 23.884], [6.577, 2.149, 23.879], [0.393, 0.046, 15.99], [4.809, 0.979, 18.456], [4.824, 7.441, 21.93], [3.041, 6.255, 20.263], [4.826, 2.19, 21.925], [10.075, 2.147, 23.884], [1.328, 10.165, 22.124], [3.078, 0.78, 22.41], [1.325, 7.443, 21.935], [4.85, 9.049, 17.858], [6.592, 10.37, 18.369], [8.33, 8.693, 23.516], [1.27, 1.962, 16.156], [3.077, 9.842, 23.937], [1.325, 2.192, 21.927], [4.827, 3.441, 23.511], [10.08, 9.84, 23.94], [10.076, 7.398, 23.893], [3.005, 4.899, 18.667], [10.078, 6.031, 22.419], [1.257, 2.282, 19.823], [1.326, 3.443, 23.513], [6.58, 0.778, 22.409], [3.077, 6.031, 22.418], [7.908, 2.455, 16.041], [0.908, 4.222, 15.759], [8.549, 0.665, 18.555], [6.61, 1.054, 20.193], [8.42, 2.277, 19.809], [4.762, 7.763, 19.734], [4.898, 2.472, 19.833], [6.577, 4.589, 23.939], [6.467, 6.317, 20.1], [4.127, 6.586, 18.048], [9.902, 2.428, 16.81], [9.108, 8.334, 11.922], [10.078, 4.588, 23.941], [10.031, 9.939, 17.853], [3.076, 4.589, 23.941], [3.492, 3.54, 14.309], [10.074, 3.546, 19.483], [3.067, 7.948, 15.262], [2.88, 0.732, 16.711], [6.676, 4.967, 18.563], [1.183, 5.91, 18.32], [8.357, 7.1, 16.675], [1.706, 3.324, 17.919], [5.163, 4.311, 14.024], [1.278, 8.716, 15.621], [6.704, 3.544, 20.057], [4.762, 7.575, 16.374], [3.032, 10.416, 18.396], [9.513, 6.103, 13.293], [1.121, 0.734, 18.483], [10.021, 4.544, 14.357], [6.473, 6.44, 16.98], [6.293, 3.436, 15.154], [9.141, 5.37, 16.038], [4.924, 5.949, 14.788], [1.346, 2.184, 14.131], [4.091, 9.035, 12.174], [4.748, 7.581, 13.283], [1.704, 8.874, 17.74], [3.467, 6.187, 12.544]]}, "structure_after_r2SCAN": {"cell_angstrom": [10.5, 10.5, 29.0], "elements": "O Si O O O O Si O O O Si O O Si O O Si Si Si O O Si O O O Si Si O Si O O O Si O O Si Si O O Si O Si O Si O O O O Si Si O O Si O O Si O O Si O O O O O O O Si O O O Si O O O Hf O O O O O Hf O O Hf O O Hf O O O Hf O O O Hf O O O Hf O Hf O O O O O O O O O O O Hf O O Hf Hf Hf O O Hf O O Hf Hf Hf Hf Hf Hf Hf O O O Hf Hf Hf O O O O O O Hf O O O O O Sn O Sn O Nb Sn O Sn Nb O O Sn O O O O O O Sn O O", "tags": "0100100010110011011101001011001101001001100010000001001000010111011011111122122211121122122121122121112221121222221121222221212221111111211112121111111111111111111111111", "positions_angstrom": [[7.891, 5.193, 6.198], [9.256, 1.773, 10.23], [6.822, 0.282, 7.927], [1.609, 0.13, 7.878], [1.552, 2.151, 10.116], [0.536, 1.276, 5.756], [8.693, 3.921, 6.862], [8.406, 7.182, 7.899], [5.044, 5.883, 9.67], [0.491, 7.145, 7.791], [8.882, 4.664, 9.971], [7.747, 1.892, 9.719], [2.058, 3.404, 5.248], [9.74, 7.282, 8.838], [9.733, 6.066, 9.931], [7.268, 9.185, 9.851], [4.563, 2.6, 8.136], [2.114, 5.875, 11.516], [2.153, 3.187, 13.052], [7.413, 5.028, 10.507], [5.439, 8.671, 7.631], [10.201, 7.474, 12.493], [3.94, 5.146, 5.109], [1.858, 6.798, 5.518], [1.537, 4.468, 12.225], [4.308, 0.776, 5.808], [5.992, 5.603, 10.988], [1.025, 7.064, 11.62], [6.03, 9.64, 8.781], [7.02, 7.79, 5.725], [8.49, 3.135, 13.957], [2.686, 0.096, 10.559], [7.302, 1.797, 8.194], [9.814, 8.762, 9.469], [4.41, 7.724, 5.363], [0.564, 7.515, 6.195], [8.744, 9.356, 10.557], [9.622, 7.086, 5.567], [4.414, 2.258, 5.059], [2.984, 1.692, 10.661], [9.198, 0.364, 11.075], [1.221, 1.483, 8.68], [6.127, 2.892, 8.234], [3.434, 6.524, 5.845], [5.456, 4.435, 12.065], [3.928, 3.719, 7.182], [5.436, 10.142, 5.45], [4.317, 1.161, 7.399], [8.194, 6.815, 6.319], [3.628, 3.622, 5.593], [8.135, 2.38, 6.91], [5.722, 8.528, 14.58], [0.884, 2.815, 6.177], [3.536, 6.479, 7.455], [10.1, 1.39, 8.895], [1.424, 10.497, 6.256], [8.848, 4.271, 8.423], [2.868, 0.084, 5.52], [5.616, 8.594, 6.014], [9.517, 3.338, 10.768], [0.703, 9.109, 5.937], [6.132, 6.94, 11.883], [3.139, 2.262, 12.151], [4.937, 10.125, 9.804], [10.112, 3.799, 6.089], [4.038, 2.392, 9.658], [3.624, 6.497, 9.101], [1.507, 2.741, 7.693], [2.484, 5.649, 9.933], [0.257, 8.286, 13.752], [3.72, 9.354, 10.53], [3.406, 8.034, 9.649], [2.829, 9.225, 19.462], [6.288, 9.188, 19.503], [9.818, 1.179, 21.987], [8.07, 10.563, 21.7], [9.831, 1.566, 19.998], [6.318, 10.241, 23.512], [8.069, 7.839, 21.508], [8.065, 2.59, 21.501], [10.038, 4.794, 17.235], [8.381, 6.362, 18.039], [2.799, 3.893, 19.731], [4.567, 9.094, 23.089], [9.85, 6.852, 19.98], [7.774, 9.057, 17.468], [1.066, 9.095, 23.093], [1.066, 5.317, 21.703], [6.712, 0.992, 16.112], [4.567, 10.564, 21.697], [8.066, 3.841, 23.087], [9.825, 8.399, 16.284], [8.068, 5.314, 21.7], [9.862, 9.159, 19.141], [8.141, 7.961, 19.411], [2.818, 2.548, 23.456], [2.822, 7.8, 23.465], [7.635, 3.794, 17.441], [6.317, 6.428, 21.991], [2.742, 1.38, 19.733], [1.024, 7.851, 19.279], [4.617, 4.363, 17.936], [4.565, 5.316, 21.701], [6.314, 7.8, 23.46], [6.316, 2.549, 23.454], [0.158, 0.278, 15.622], [4.535, 1.328, 18.057], [4.563, 7.841, 21.505], [2.761, 6.63, 19.858], [4.565, 2.59, 21.5], [9.813, 2.547, 23.459], [1.066, 10.565, 21.7], [2.816, 1.179, 21.985], [1.064, 7.843, 21.51], [4.604, 9.387, 17.49], [6.318, 10.695, 17.967], [8.068, 9.093, 23.091], [1.033, 2.222, 15.875], [2.816, 10.241, 23.513], [1.063, 2.592, 21.503], [4.566, 3.841, 23.086], [9.819, 10.24, 23.516], [9.814, 7.798, 23.469], [2.76, 5.251, 18.283], [9.816, 6.431, 21.994], [0.987, 2.645, 19.409], [1.065, 3.843, 23.089], [6.319, 1.178, 21.985], [2.816, 6.431, 21.993], [7.648, 2.64, 15.723], [0.666, 4.48, 15.397], [8.27, 1.017, 18.111], [6.349, 1.429, 19.765], [8.154, 2.635, 19.377], [4.532, 8.124, 19.362], [4.642, 2.841, 19.424], [6.316, 4.989, 23.514], [6.236, 6.672, 19.692], [3.894, 6.928, 17.712], [9.654, 2.712, 16.438], [9.023, 8.374, 11.82], [9.816, 4.988, 23.516], [9.739, 10.255, 17.462], [2.815, 4.989, 23.516], [3.195, 3.682, 14.222], [9.822, 3.905, 19.064], [2.911, 8.257, 15.0], [2.652, 0.941, 16.29], [6.447, 5.29, 18.174], [0.941, 6.246, 17.902], [8.111, 7.396, 16.25], [1.479, 3.646, 17.541], [4.857, 4.486, 13.855], [1.098, 8.959, 15.373], [6.444, 3.916, 19.69], [4.575, 7.872, 16.069], [2.796, 10.756, 18.029], [9.44, 6.064, 12.828], [0.882, 1.094, 18.038], [9.753, 4.588, 14.02], [6.255, 6.735, 16.671], [6.008, 3.676, 14.985], [8.877, 5.643, 15.608], [4.69, 6.149, 14.626], [1.002, 2.388, 13.824], [3.978, 9.116, 12.083], [4.72, 7.652, 13.076], [1.462, 9.158, 17.434], [3.429, 6.208, 12.396]]}, "run_times": ["melt and quench of 2 cells with the learned potential PET-MAD, 64 runs (169 atoms): 3,264 to 5,570 s each on 4 vCPUs (AMD EPYC, Intel Xeon).", "r²SCAN relaxation, 126 runs (169 atoms): 157 to 1,310 s each on 16 vCPUs (AMD EPYC, Intel Xeon).", "HSE06 single point, 3 runs (169 atoms): 434 to 859 s each on 16 vCPUs (AMD EPYC, Intel Xeon)."]}